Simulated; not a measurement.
{"formula": "Te2SO4F6", "space_group": "P2_12_12_1", "property": "dielectric response", "method": {"name": "r²SCAN perturbation theory, at 0 K", "program": "dft", "known_error": "In our tests against measurements, in r²SCAN, electronic permittivities of main-group and closed-shell compounds were typically 4% too high (65 crystals), and static ones under 20 were 4% off (85, mostly measured at room temperature)."}, "notes": ["The indices and the reflectance, at normal incidence, hold well below the gap and above the vibrations, and the polarisability is by Clausius and Mossotti's relation. A single permittivity is a mean over directions, and the single index and the reflectance follow from the mean electronic permittivity. The principal indices are listed lowest first, and the birefringence is their spread.", "Tensors have x along a and y in the plane of a and b, and a Born tensor is that of the atom at its site's listed position, with a row for each direction of the field. An element's sites are numbered in the structure's order.", "The listed frequencies are harmonic, at Γ and transverse, with each degenerate set given once. Stability away from Γ wasn't calculated.", "The static permittivity is for a cell that keeps its shape, so it leaves out any part from a piezoelectric strain.", "The values leave out spin–orbit coupling.", "The remaining notes are on the crystal's structure and ground state.", "The gap in r²SCAN is typically 20 to 30% too narrow, by our tests.", "With spin–orbit coupling a gap in r²SCAN is usually too narrow, so it needn't be nearer the real one than the gap without."], "caution": "The crystal's structure or ground state is in some doubt; see the notes after the results.", "structure": {"cell": {"a": 9.019, "b": 9.086, "c": 9.698}, "sites": [["Te", "4a", 0.0446, 0.1529, 0.0336], ["Te", "4a", 0.0632, 0.6724, 0.9165], ["S", "4a", 0.1597, 0.4589, 0.2165], ["O", "4a", 0.0445, 0.3508, 0.1754], ["O", "4a", 0.1327, 0.5081, 0.3604], ["O", "4a", 0.1586, 0.5865, 0.1229], ["O", "4a", 0.1915, 0.6108, 0.7138], ["F", "4a", -0.0067, 0.9766, 0.6027], ["F", "4a", 0.0857, 0.9704, 0.9406], ["F", "4a", 0.0656, 0.2213, 0.7298], ["F", "4a", 0.1057, 0.2005, 0.4721], ["F", "4a", 0.1515, 0.0767, 0.1805], ["F", "4a", 0.2297, 0.2195, 0.9672]], "relaxed_in": "r²SCAN", "starting_structure": "a calculated one from the Materials Project"}, "values": {"static_permittivity": 8.2, "electronic_permittivity": 2.67, "ionic_permittivity": 5.53, "refractive_index": 1.63, "principal_refractive_indices": [1.576, 1.651, 1.671], "birefringence": 0.094, "reflectance_below_the_gap": 0.058, "electronic_polarisability_Å3_per_formula_unit": 16.9, "static_permittivity_tensor": [[5.79, 0, 0], [0, 9.38, 0], [0, 0, 9.42]], "electronic_permittivity_tensor": [[2.48, 0, 0], [0, 2.73, 0], [0, 0, 2.79]], "born_charges_e": [{"site": "Te1", "mean": 4.54, "tensor": [[4.07, 0.84, -0.15], [0.8, 5.33, 0.71], [-0.84, 0.32, 4.21]]}, {"site": "Te2", "mean": 4.45, "tensor": [[4.07, -0.4, -0.59], [-0.81, 3.86, -0.38], [0.02, -0.09, 5.42]]}, {"site": "S", "mean": 4.19, "tensor": [[3.88, -0.32, -0.71], [0.77, 4.48, 0.7], [1.24, -0.82, 4.22]]}, {"site": "O1", "mean": -1.78, "tensor": [[-1.3, -0.73, -0.32], [-1.19, -2.7, -1.15], [-0.72, -0.91, -1.35]]}, {"site": "O2", "mean": -1.89, "tensor": [[-1.39, 0.69, 0.94], [0.43, -1.61, -1.2], [0.49, -0.81, -2.66]]}, {"site": "O3", "mean": -1.79, "tensor": [[-0.88, 0.23, -0.2], [0.09, -2.0, 1.15], [-0.48, 1.61, -2.51]]}, {"site": "O4", "mean": -1.84, "tensor": [[-2.52, 0.82, 0.43], [0.69, -1.15, -0.09], [0.96, -0.57, -1.85]]}, {"site": "F1", "mean": -0.88, "tensor": [[-0.56, 0.25, 0.02], [0.32, -1.43, 0.01], [-0.07, 0.04, -0.65]]}, {"site": "F2", "mean": -1.21, "tensor": [[-0.49, 0.25, 0.06], [0.38, -2.37, -0.65], [0.23, -0.84, -0.78]]}, {"site": "F3", "mean": -1.0, "tensor": [[-0.92, -0.13, -0.46], [-0.38, -0.49, -0.32], [-0.71, -0.05, -1.59]]}, {"site": "F4", "mean": -0.97, "tensor": [[-1.5, -0.1, 0.53], [-0.49, -0.51, 0.21], [0.7, 0.04, -0.91]]}, {"site": "F5", "mean": -0.8, "tensor": [[-0.77, 0.06, -0.23], [0.03, -0.72, 0.15], [-0.26, 0.24, -0.9]]}, {"site": "F6", "mean": -1.02, "tensor": [[-1.69, -0.34, 0.26], [-0.68, -0.69, 0.07], [0.67, 0.13, -0.66]]}], "infrared_active_frequencies_cm-1": [38, 42, 46, 49, 51, 56, 57, 58, 59, 60, 64, 66, 70, 74, 76, 82, 85, 85, 92, 93, 99, 103, 105, 113, 117, 121, 121, 129, 132, 136, 142, 144, 146, 154, 155, 157, 161, 163, 165, 168, 177, 180, 189, 190, 199, 202, 213, 227, 228, 241, 241, 251, 252, 253, 262, 263, 268, 270, 273, 274, 283, 285, 290, 297, 299, 302, 303, 305, 310, 418, 420, 423, 455, 455, 458, 519, 523, 524, 580, 581, 582, 590, 592, 594, 595, 600, 601, 606, 608, 608, 610, 614, 620, 627, 631, 634, 654, 654, 654, 662, 666, 671, 984, 987, 988, 1039, 1047, 1056, 1086, 1087, 1091, 1113, 1126, 1144], "permittivity_that_each_adds": [0.0, 0.02, 0.05, 0.12, 0.03, 0.01, 0.08, 0.02, 0.01, 0.04, 0.0, 0.11, 0.01, 0.16, 0.08, 0.0, 0.02, 0.01, 0.07, 0.0, 0.01, 0.02, 0.18, 0.13, 0.06, 0.3, 0.0, 0.08, 0.0, 0.0, 0.07, 0.01, 0.02, 0.02, 0.49, 0.03, 0.48, 0.0, 0.61, 0.0, 0.01, 0.05, 0.23, 0.03, 0.11, 0.5, 0.01, 0.0, 0.09, 0.04, 0.02, 0.05, 0.0, 0.0, 0.03, 0.03, 0.0, 0.0, 0.0, 0.0, 0.0, 0.02, 0.0, 0.0, 0.05, 0.01, 0.0, 0.0, 0.0, 0.0, 0.01, 0.0, 0.01, 0.0, 0.0, 0.03, 0.18, 0.0, 0.07, 0.05, 0.02, 0.0, 0.01, 0.09, 0.0, 0.0, 0.01, 0.0, 0.0, 0.01, 0.06, 0.01, 0.0, 0.0, 0.0, 0.0, 0.0, 0.0, 0.0, 0.01, 0.0, 0.0, 0.0, 0.0, 0.0, 0.08, 0.07, 0.0, 0.11, 0.01, 0.0, 0.0, 0.02, 0.01], "other_optical_frequencies_cm-1": [27, 31, 43, 53, 66, 69, 80, 87, 100, 114, 125, 136, 151, 167, 168, 176, 187, 228, 244, 266, 269, 278, 298, 305, 419, 455, 523, 581, 588, 591, 602, 608, 618, 654, 664, 989, 1037, 1061, 1093], "highest_polar_longitudinal_frequency_cm-1": 1157}, "ground_state": {"method": "r²SCAN", "program": "dft", "energy_above_hull_meV_per_atom": 0, "magnetic_order": "none"}, "notes_on_the_results": {"notes": ["Of the 5.53 that the ions add to the mean permittivity, 0.61 comes from the vibration at 165 cm⁻¹ (kinetic energy 40% O, 26% F and 25% Te), 0.50 from that at 202 cm⁻¹ (47% O, 23% F, 18% Te and 12% S) and 0.49 from that at 155 cm⁻¹ (52% F, 22% Te and 22% O). The lowest vibration that adds 0.1 or more is at 49 cm⁻¹ (50% Te, 28% F and 17% O), and adds 0.12. The polar vibrations' mean frequency, weighted by what each adds and taken over inverse squares, is 124 cm⁻¹. That leaves out those under 49 cm⁻¹, which together add only 0.07.", "The lowest optical vibration's kinetic energy is 40% Te, 36% F and 16% O, and the highest one's 54% O and 45% S.", "The remaining notes are on the crystal's structure and ground state.", "The ground state's band edges weren't searched for again with spin–orbit coupling, so its gap with that may be too wide."]}, "run_times": {"this_property": ["r²SCAN DFPT Γ-point phonons, permittivity and Born charges with their ground state (52 atoms, 3×3×3 k-mesh, further k-points of its own for the field's response): 9.3 min on 16 vCPUs (AMD EPYC)."]}}